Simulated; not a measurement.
{"formula": "Sr4BiSbO", "space_group": "I4mm", "property": "Raman spectrum", "method": {"name": "harmonic modes at Γ, from force constants by displacements in r²SCAN+rVV10, and Born charges and Raman tensors by perturbation theory in r²SCAN, with Placzek's formula for a powder's areas at 532 nm and 300 K, off resonance", "program": "The DFT code, with our own scripts for the modes, their symmetries and their areas", "known_error": "In our tests on 40 insulators, half of 110 measured Raman lines were met within 1.4%, and nine in ten within 7%; the line of largest area was the one that is measured strongest in 8 of 10 crystals (whose spectra we took from memory), and no efficiency was set against a measured one."}, "notes": ["Strongest means of largest area. Widths aren't calculated, and a narrow line may stand taller.", "Only a few kinds of bond are examined in naming a mode's motion, so it may also stretch others.", "The vibrations are calculated without spin–orbit coupling, which can shift them with such heavy atoms.", "Stability away from Γ wasn't calculated.", "The remaining notes are on the crystal's structure and ground state.", "Without spin–orbit coupling, the gap in r²SCAN+rVV10 of a compound of Pb, Bi or Po can be far wider than the real one, as it is in PbTe and Bi₂Te₃.", "With spin–orbit coupling a gap in r²SCAN+rVV10 is usually too narrow, so it needn't be nearer the real one than the gap without."], "caution": "Some of these results are doubtful; see the notes after them.", "structure": {"cell": {"a": 4.967, "c": 17.503}, "sites": [["Sr", "2a", 0, 0, 0], ["Sr", "2a", 0, 0, 0.3391], ["Sr", "4b", 0, 0.5, 0.1612], ["Bi", "2a", 0, 0, 0.8021], ["Sb", "2a", 0, 0, 0.5263], ["O", "2a", 0, 0, 0.1493]], "relaxed_in": "r²SCAN+rVV10", "starting_structure": "a calculated one, made by putting other elements into a structure from the Materials Project or the Crystallography Open Database and relaxing it with the learned potential PET-OMat"}, "values": {"lines_allowed_by_symmetry": 12, "strongest_line_cm-1": 136, "strongest_line_percent_of_area": 20, "strongest_line_efficiency_1e-9_per_cm_per_sr": 220, "total_efficiency_1e-9_per_cm_per_sr": 1100, "lines": [{"frequency_cm-1": 61, "symmetry": "E", "area_percent_of_strongest": 24, "kinetic_energy_and_motion": "Bi 46%, Sr 29%, Sb 24%"}, {"frequency_cm-1": 82, "symmetry": "A1", "area_percent_of_strongest": 93, "kinetic_energy_and_motion": "Sr 58%, Bi 26%"}, {"frequency_cm-1": 85, "symmetry": "E", "area_percent_of_strongest": 76, "kinetic_energy_and_motion": "Sr 87%"}, {"frequency_cm-1": 95, "symmetry": "B1", "area_percent_of_strongest": 5, "kinetic_energy_and_motion": "Sr 100%"}, {"frequency_cm-1": 96, "symmetry": "E", "area_percent_of_strongest": 86, "kinetic_energy_and_motion": "Sr 81%"}, {"frequency_cm-1": 100, "symmetry": "A1", "area_percent_of_strongest": 4, "kinetic_energy_and_motion": "Sr 46%, Bi 43%"}, {"frequency_cm-1": 102, "symmetry": "E", "area_percent_of_strongest": 72, "kinetic_energy_and_motion": "Sb 50%, Sr 49%"}, {"frequency_cm-1": 125, "symmetry": "A1", "area_percent_of_strongest": 11, "kinetic_energy_and_motion": "Sb 57%, Sr 41%"}, {"frequency_cm-1": 136, "symmetry": "A1", "area_percent_of_strongest": 100, "kinetic_energy_and_motion": "Sr 78%, Sb 17%"}, {"frequency_cm-1": 160, "symmetry": "E", "area_percent_of_strongest": 3, "kinetic_energy_and_motion": "Sr 97%"}, {"frequency_cm-1": 243, "symmetry": "A1", "area_percent_of_strongest": 10, "kinetic_energy_and_motion": "O 73%, Sr 27%; stretches Sr–O"}, {"frequency_cm-1": 294, "symmetry": "E", "area_percent_of_strongest": 7, "kinetic_energy_and_motion": "O 93%; stretches Sr–O"}], "optical_modes_by_where_symmetry_allows_them": {"Raman": "B1", "Raman and infrared": "5A1 + 6E"}, "mean_electronic_permittivity": 7.61}, "ground_state": {"method": "r²SCAN+rVV10", "program": "dft", "energy_above_hull_meV_per_atom": 0, "magnetic_order": "none"}, "notes_on_the_results": {"notes": ["The line at 82 cm⁻¹ is 93% as strong as the strongest, so a small error could make them change places.", "In the vibration at 136 cm⁻¹, with the largest move of an atom taken as 0.1 Å, the first-order changes of length include 0.00 to +0.18 Å for Sr–O (2.49 to 2.61 Å long, and changing most at 2.61), −0.11 to +0.08 Å for Sr–Sb (3.28 to 3.54 Å long, and changing most at 3.28) and −0.09 to +0.01 Å for Sr–Bi (3.46 to 3.57 Å long, and changing most at 3.46).", "For the three strongest lines, the sites with at least 15% of the kinetic energy are: Sr1 (37%), Sr3 (31%) and Sb (17%) in the A1 line at 136 cm⁻¹; Sr2 (57%) and Bi (26%) in the A1 line at 82 cm⁻¹; Sr3 (44%) and Sr1 (24%) in the E line at 96 cm⁻¹. An element's sites are numbered in the structure's order.", "With a least direct gap of only 1.41 eV in r²SCAN+rVV10, the Raman strengths are rough, and in our test a gap of 1.2 eV gave ZnO the wrong strongest line. They grow fast as a gap narrows, so any error in the gap shows in them, and a laser of 2.33 eV that is near the real gap, or above it, gives other strengths, by resonance.", "Polar modes are given at their transverse frequencies, with only the Raman area that is scattered within about 15 cm⁻¹ of those. Their longitudinal and oblique waves scatter at other frequencies, up to 333 cm⁻¹, and are left out of the lines, the total and the shares."]}, "run_times": {"this_property": ["r²SCAN+rVV10 finite-difference Γ-point phonons with their ground state (7 atoms, 100 k-points): 49 s on 16 vCPUs (AMD EPYC).", "r²SCAN DFPT permittivity and Born charges with their ground state (7 atoms, 100 k-points, 600-point k-mesh for the density and further k-points of its own for the field's response): 56 s on 16 vCPUs (AMD EPYC).", "r²SCAN DFPT Raman tensors and χ⁽²⁾ with their ground state (7 atoms, 5×5×5 k-mesh, 12×12×12 k-mesh for the density and further k-points of its own for the field's response): 7.5 min on 16 vCPUs (AMD EPYC).", "Together these used 2.5 vCPU-hours."]}}